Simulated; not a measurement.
{"formula": "RbCrO3Cl", "space_group": "P2_1/c", "property": "lattice thermal conductivity", "of": {"temperature_K": 300}, "method": {"name": "the phonons' Boltzmann equation with three-phonon, four-phonon and isotope scattering, and wave-like tunnelling between branches, on forces from r²SCAN", "program": "The DFT code, phono3py 4.13 and FourPhonon 1.3, with our own scripts for the force constants", "known_error": "In our tests near 300 K, some in PBEsol, crystals that were too anharmonic for this method or had imaginary modes came out at 0.3 to 4 times the measured value."}, "notes": ["An element's sites are numbered in the order in which the structure lists them.", "Wavevectors q are in the reciprocal axes of the conventional cell.", "The remaining notes are on the crystal's structure and ground state.", "In a chromate or an alkali metal's vanadate, the gap in r²SCAN can be too wide, as four were by 15 to 23% in our tests."], "caution": "Some of these results are doubtful; see the notes after them.", "values": {"conductivity_W_per_m_K": null}, "structure": {"cell": {"a": 8.038, "b": 7.583, "c": 8.023, "beta": 90.9}, "sites": [["Rb", "4e", 0.1833, 0.1446, 0.1353], ["Cr", "4e", 0.2223, 0.6275, 0.1299], ["Cl", "4e", 0.4521, 0.7213, 0.6411], ["O", "4e", 0.0718, 0.7341, 0.6178], ["O", "4e", 0.2072, 0.5113, 0.2953], ["O", "4e", 0.2233, 0.5011, 0.9707]], "relaxed_in": "r²SCAN", "starting_structure": "a measured one from the Crystallography Open Database"}, "ground_state": {"method": "r²SCAN", "program": "dft", "energy_above_hull_meV_per_atom": 5, "magnetic_order": "none"}, "notes_on_the_results": {"notes": ["The conductivity isn't settled, since the calculation gives its phonons a mean width of 43.5% of their frequencies, counting none as over 100%, which is too wide for the method, whose limit is 8%. That width may be the method's error, since the crystal has stiff bonds, with phonons up to 1042 cm⁻¹, and where such bonds swing, as in a molecular ion, this method can overstate four-phonon scattering. Without four-phonon scattering, whose calculated rates are unsure once they are so high, the mean width would be 5.9%. The fitted force constants give no imaginary phonon.", "The solution itself came to 0.45 W/(m K), as a mean over directions. That and the figures below may be far off, and count as no values. In our tests, crystals that were too anharmonic mostly came out at 0.4 to 0.9 times their measured conductivities, but CuI at 4 times. The force constants were fitted to the forces in 70 randomly displaced supercells, with Born charges found by perturbation theory with r²SCAN.", "By direction, the solution came to 0.37 W/(m K) along a, 0.49 along b and 0.50 along c.", "The heat capacity is 1.61 MJ/(m³ K). In displacements as large as classical thermal motion's, the cubic forces are 16% of the harmonic ones. The strongest bonds set that figure, which says little of a loosely held atom. Over all the modes, most of which carry little heat, the phonons' widths are on average 43.5% of their frequencies, and would be 5.9% without four-phonon scattering. Four-phonon collisions make 70% of the scattering of those that carry the heat.", "Half of the heat is carried by phonons below 26 cm⁻¹, and nine tenths below 108, in a spectrum that reaches 1042 and whose widest gap runs from 482 to 974. Half is carried by free paths of over 0.75 nm, in modes that hold 0.73% of the heat capacity. Half is carried by phonons that are faster than 1.4 km/s, and half by those that live longer than 0.61 ps. These medians follow whichever modes still carry the heat, so more scattering can raise them.", "By frequency, in steps of 50 cm⁻¹ from zero, the shares of the heat are 69, 19, 3, 0, 1, 0, 2 and 1%, with 4% above 400. By branch, counted from the lowest at each wavevector, the first 6 carry 20, 27, 13, 2, 3 and 2%, and the other 66 together 33%.", "These are the 8 modes with the largest shares of the heat on this mesh of 343 wavevectors, each with its number of equivalent wavevectors, its frequency, speed and lifetime, and their joint share: branch 1 at q = (1/7, 0, 0), ×2, 7 cm⁻¹, 1.4 km/s, 10.0 ps, 4.0%; branch 2 at q = (0, 0, 1/7), ×2, 8 cm⁻¹, 1.5 km/s, 6.1 ps, 2.9%; branch 2 at q = (1/7, 0, 0), ×2, 9 cm⁻¹, 1.6 km/s, 5.4 ps, 2.7%; branch 3 at q = (0, 0, 1/7), ×2, 18 cm⁻¹, 3.0 km/s, 1.5 ps, 2.7%; branch 2 at q = (0, 1/7, 0), ×2, 11 cm⁻¹, 1.7 km/s, 3.6 ps, 2.3%; branch 2 at q = (1/7, 0, −1/7), ×2, 14 cm⁻¹, 1.9 km/s, 3.3 ps, 2.2%; branch 3 at q = (1/7, 0, 0), ×2, 16 cm⁻¹, 2.7 km/s, 1.5 ps, 2.2%; branch 1 at q = (0, 0, 1/7), ×2, 8 cm⁻¹, 1.4 km/s, 5.2 ps, 2.0%. The modes nearest Γ also stand for the longer waves that the mesh misses, so their shares, and those of the lowest frequencies, depend on the mesh. The four-phonon rates are sampled at random, so the lifetime and share of a mode that is scattered mostly that way can be far off.", "It would be 41% higher without four-phonon scattering, the same with one isotope of each element, and the same by relaxation times, which treat every collision as resisting the flow. Tunnelling between modes gives 90% of it, or 0.41 W/(m K), which is left out of the shares of the heat above. In grains of 100 nm, whose walls scatter every phonon, it is 0.45 W/(m K), or 100% as much. That includes 0.41 W/(m K) of tunnelling, which was calculated again with the walls' scattering added to the modes' widths. Of the heat in those grains, tunnelling aside, half is carried below 27 cm⁻¹ and nine tenths below 111, and the lowest three branches carry 58%. With tunnelling, the conductivity within such a grain is 0.37 W/(m K) along a, 0.49 along b and 0.50 along c. Tunnelling isn't calculated again for the mean values without four-phonon scattering and with one isotope of each element, but is held at 0.41 W/(m K).", "By the fitted force constants, the lowest optical mode at Γ is 30 cm⁻¹, with 62% of its kinetic energy on Rb and 31% on O (15% on O1); and the lowest mode of the waves that double the cell, at q = (0, 1/2, 0), is 17 cm⁻¹, with 48% of its kinetic energy on Rb, 35% on O (16% on O3 and 13% on O1) and 15% on Cl. Under 40 cm⁻¹ the fit can be off by tens of cm⁻¹, and can hide a weak instability. A mode can be low because its atoms are heavy, so these shares needn't show which atom is held most loosely.", "At 300 K its phonons are strongly damped. Heat then also shifts their frequencies, which is left out, and can change the value by a third or more. The widths and the four-phonon share may be too high, and the conductivity too low, since the crystal has stiff bonds, with phonons up to 1042 cm⁻¹, and where such bonds swing, as in a molecular ion, this method can overstate four-phonon scattering.", "In its harmonic spectrum, by frozen waves, a mode at Γ or on the zone's boundary is too soft, beside the calculation's noise, to be sure of its frequency or that it's real."]}, "run_times": {"this_property": ["Drawing of randomly displaced supercells: 3 s on 4 vCPUs (AMD EPYC).", "r²SCAN single point, 74 runs: from 9 s (72 atoms, 4 k-points) to 32 s (120 atoms, 4 k-points) on 16 vCPUs (AMD EPYC), summing to 21 min.", "r²SCAN DFPT permittivity and Born charges with their ground state (24 atoms, 3×3×3 k-mesh, further k-points of its own for the field's response): 18 s on 16 vCPUs (AMD EPYC).", "phono3py and FourPhonon, phonon Boltzmann transport with three-phonon scattering and randomly sampled four-phonon processes, after a fit of force constants to given forces (24 atoms, 343 three-phonon q-points): 8.7 min on 16 vCPUs (AMD EPYC).", "Together these used 7.9 vCPU-hours."]}}